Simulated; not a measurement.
{"material": "amorphous SiO₂/largely crystalline HfO₂ with an oxide layer of 75% Pr and 25% Sr", "family": "dipole layers between amorphous silica and largely crystalline hafnia", "design": {"dopant": "Sr", "codopant": "Pr", "share": 75}, "added_cations_1e14_per_cm2": {"Pr": 5.44, "Sr": 1.81}, "method": "Learned potentials made this structure. NEP89 quenched the two films, and PET-MAD relaxed them, and then, with every mass set to 25 u, melted the middle of the stack at 5000 K, held it at 3200 K for 4.5 ps, cooled it to 1400 K in 9 ps and then to 100 K, and relaxed it. r²SCAN in our DFT code at 500 eV (PAW, Γ point, dipole correction) then relaxed it for up to 12 steps, towards 0.12 eV/Å. Atoms tagged 0 stayed where the potentials put them, and those tagged 2 moved as one body. The undoped stacks' and crystalline oxides' values were calculated beforehand in our DFT code, with the same PAW files. A threshold shift is the vacuum step of a blank, which is the same stack with a layer of HfO₂, less this stack's. The learned potential is poor for open 4f shells, so it melted La in place of Pr, and only the DFT relaxation tells the two apart. There Pr is trivalent, with its 4f electrons held in the core, so their levels are left out of the gap.", "check_against_measurements": "This method missed its check: for six elements, differences between mean shifts were 0.32 V off, where 0.25 was allowed and predicting no change gives 0.44. That supports a large change's direction, and not its size. The other quantities are unchecked. No measured shift was compared for Pr. Measured with Sr alone, in other stacks: the most negative of five caps of unknown dose (Kirsch et al., Applied Physics Letters, 2008), whose shifts were 0.25 to 0.6 V in size (Sivasubramani et al., VLSI Symposium 2007).", "limits": "There is no silicon channel, gate metal or fixed charge, and the layer was put at the interface by hand. The potentials have no explicit long-range electrostatics. PET-MAD's energies favour large dipoles more than r²SCAN's do, so it probably exaggerates differences between layers. The slab's free faces can set its gap. The melt's height is fixed by an assumed volume for each oxide, which the added thickness mostly repeats.", "note": "This is one small glass. Its step scatters from glass to glass by 0.6 to 1.2 V, depending on the layer, so only the mean of many is a prediction. A state's shares are as our DFT code divides it among the atoms, and another division would give other shares.", "caution": "Some of these results are doubtful; see the notes after them.", "zero_of_the_shifts": "The blank only adds HfO₂ to HfO₂, which should shift nothing, yet its vacuum step lies 0.26 ± 0.05 V from that of the stack with no layer, for an unknown cause. So the zero of these shifts is unsure by about that much, and those from the blank were mostly more negative than the measured ones.", "threshold_shift_of_all_cells_V": {"mean": -0.801, "standard_error": 0.067, "cells": 128, "mean_from_the_stack_with_no_layer": -0.536}, "r2SCAN": {"vacuum_step_hafnia_less_silica_eV": -1.982, "slab_gap_eV": 2.983, "highest_filled_state_shares": {"O": 0.93, "Si": 0.01, "Hf": 0.01, "Pr": 0.02, "Sr": 0.03}, "lowest_empty_state_shares": {"O": 0.39, "Si": 0.0, "Hf": 0.61, "Pr": 0.0, "Sr": 0.0}, "threshold_shift_V": 0.593, "largest_force_left_eV_per_angstrom": 0.222, "dopants": {"Pr": {"effective_coordination_number": 4.95, "oxygen_bond_angstrom": 2.377, "share_of_its_oxygens_on_Si": 0.55, "share_of_its_oxygens_on_Hf": 0.45}, "Sr": {"effective_coordination_number": 3.94, "oxygen_bond_angstrom": 2.422, "share_of_its_oxygens_on_Si": 0.43, "share_of_its_oxygens_on_Hf": 0.71}}, "Si_O_Si_bridges": 41, "oxygens_on_one_Si": 14, "O_O_bonds": 0}, "structure_from_the_learned_potentials": {"cell_angstrom": [10.5, 10.5, 29.0], "elements": "O O O Si O O Si Si O O O O O O Si O O Si Si O O O Si O O Si Si Si Si O O O Si Si O O O O O O O O O Si O Si O O O O O O Si Si Si O Si O Si O Si O O Si O Si Si O O O O O O O Hf O O O Hf O O O Hf O O O O Hf Hf Hf O Hf Hf Hf O Hf Hf O Hf O Hf Hf O O O Hf Hf O O O O O Hf O O O Hf O O O Hf Hf O Hf O Hf Hf O O O O O O O O O Hf O O O O O O O Pr Sr O O O Pr Pr Pr O O O O O Sr O O O Pr Pr", "tags": "0010101110110011100001100000111101010111100011001100110001111111000011002121222112111212221121211121112122122111121222122221211111122211222212121111111111111111111", "positions_angstrom": [[1.993, 1.491, 8.632], [4.124, 2.274, 7.235], [3.542, 10.142, 15.04], [9.264, 4.665, 5.711], [8.617, 8.584, 9.532], [5.684, 2.677, 5.204], [5.034, 9.995, 9.242], [3.557, 4.614, 10.724], [8.521, 0.398, 10.317], [8.797, 4.752, 7.266], [6.596, 4.391, 11.575], [0.58, 5.825, 9.518], [2.145, 7.383, 7.695], [10.11, 0.345, 8.388], [6.323, 5.352, 10.322], [9.83, 9.436, 12.078], [3.4, 3.572, 9.502], [0.971, 0.713, 7.625], [4.201, 2.12, 5.629], [4.209, 0.537, 5.267], [8.827, 8.846, 5.72], [3.441, 1.096, 11.949], [8.796, 10.09, 8.91], [0.707, 1.694, 6.342], [6.186, 9.282, 5.7], [2.077, 8.446, 6.463], [9.853, 7.606, 6.03], [4.667, 9.713, 6.088], [3.259, 10.019, 11.622], [4.134, 7.41, 14.796], [4.732, 5.674, 10.386], [6.604, 4.701, 8.855], [0.854, 7.152, 8.66], [0.73, 5.637, 11.162], [7.365, 2.613, 7.334], [2.17, 2.62, 13.832], [4.688, 10.034, 7.677], [1.728, 9.601, 11.822], [0.442, 7.091, 11.908], [0.792, 8.419, 9.74], [3.695, 9.678, 10.124], [10.065, 7.369, 7.657], [2.804, 2.816, 5.056], [7.881, 3.848, 8.252], [5.951, 8.656, 9.459], [8.419, 10.175, 11.821], [1.689, 9.894, 7.067], [1.978, 3.761, 7.333], [2.356, 5.505, 11.24], [7.229, 6.65, 10.572], [3.549, 8.567, 5.787], [7.71, 10.076, 7.724], [3.364, 8.716, 14.235], [3.463, 2.404, 12.908], [2.926, 2.761, 8.202], [8.186, 3.61, 5.038], [1.425, 3.113, 5.948], [5.682, 0.838, 9.782], [7.224, 8.209, 10.304], [7.262, 9.02, 11.734], [7.835, 9.488, 16.644], [7.879, 0.866, 12.736], [4.065, 9.152, 12.761], [0.564, 8.596, 11.349], [9.304, 6.249, 5.294], [7.235, 2.443, 5.712], [7.643, 9.903, 6.113], [7.726, 0.898, 5.422], [8.568, 3.197, 9.524], [3.947, 3.687, 12.012], [0.268, 4.088, 5.377], [0.856, 7.983, 5.479], [8.382, 4.794, 23.91], [9.464, 8.257, 20.312], [1.838, 3.041, 23.534], [3.964, 6.759, 18.027], [8.38, 1.295, 23.905], [0.366, 10.042, 22.148], [9.752, 8.292, 22.435], [0.118, 5.054, 16.282], [7.008, 8.428, 19.671], [0.364, 3.044, 22.146], [5.54, 8.137, 18.32], [10.016, 10.092, 18.556], [1.788, 8.5, 19.695], [3.089, 10.049, 21.95], [4.5, 9.992, 18.354], [1.838, 10.042, 23.536], [1.838, 6.541, 23.53], [7.089, 6.542, 23.538], [1.874, 1.022, 19.551], [2.979, 2.862, 19.835], [4.504, 8.294, 22.432], [3.147, 9.998, 19.86], [3.132, 8.294, 23.902], [8.344, 10.119, 19.834], [7.892, 6.437, 19.904], [3.78, 4.785, 20.046], [7.085, 3.042, 23.534], [1.263, 8.371, 16.924], [7.954, 3.138, 19.871], [10.432, 4.732, 18.254], [0.69, 1.293, 23.962], [6.069, 4.967, 16.127], [3.133, 4.792, 23.9], [9.752, 1.292, 22.434], [0.202, 1.513, 18.491], [5.941, 8.296, 23.962], [5.614, 3.041, 22.144], [4.309, 8.196, 20.266], [9.542, 1.375, 20.31], [0.917, 1.212, 16.614], [5.703, 1.326, 18.378], [3.091, 6.544, 21.946], [3.513, 4.459, 16.395], [5.617, 6.544, 22.148], [4.5, 1.292, 22.434], [0.691, 4.795, 23.96], [6.937, 4.778, 20.388], [8.34, 10.043, 21.951], [7.088, 10.042, 23.534], [9.75, 4.793, 22.435], [8.383, 8.292, 23.908], [5.111, 4.696, 17.74], [0.692, 8.29, 23.961], [2.923, 6.682, 19.797], [0.074, 8.077, 18.501], [7.023, 1.246, 19.987], [9.132, 8.504, 16.773], [1.342, 3.35, 18.774], [9.496, 4.752, 20.241], [8.339, 6.542, 21.952], [0.367, 6.542, 22.14], [5.94, 4.792, 23.959], [4.31, 1.284, 20.314], [9.278, 3.001, 18.198], [4.503, 4.792, 22.43], [5.938, 1.292, 23.961], [3.086, 3.038, 21.947], [3.131, 1.294, 23.91], [4.067, 2.681, 18.186], [8.336, 3.046, 21.95], [1.311, 6.206, 18.693], [5.619, 10.043, 22.142], [0.362, 9.754, 15.398], [10.093, 3.778, 14.014], [8.126, 10.318, 15.302], [10.474, 4.478, 11.879], [4.784, 2.302, 13.903], [2.325, 6.43, 16.056], [5.83, 4.698, 13.898], [7.036, 2.264, 10.843], [7.452, 10.451, 17.92], [6.446, 6.295, 18.368], [9.214, 6.438, 18.331], [5.49, 1.27, 16.37], [6.498, 8.534, 16.528], [8.074, 6.216, 16.157], [7.919, 4.746, 14.206], [6.498, 3.221, 18.353], [1.783, 8.306, 14.28], [5.92, 0.22, 14.446], [3.175, 2.08, 15.998]]}, "structure_after_r2SCAN": {"cell_angstrom": [10.5, 10.5, 29.0], "elements": "O O O Si O O Si Si O O O O O O Si O O Si Si O O O Si O O Si Si Si Si O O O Si Si O O O O O O O O O Si O Si O O O O O O Si Si Si O Si O Si O Si O O Si O Si Si O O O O O O O Hf O O O Hf O O O Hf O O O O Hf Hf Hf O Hf Hf Hf O Hf Hf O Hf O Hf Hf O O O Hf Hf O O O O O Hf O O O Hf O O O Hf Hf O Hf O Hf Hf O O O O O O O O O Hf O O O O O O O Pr Sr O O O Pr Pr Pr O O O O O Sr O O O Pr Pr", "tags": "0010101110110011100001100000111101010111100011001100110001111111000011002121222112111212221121211121112122122111121222122221211111122211222212121111111111111111111", "positions_angstrom": [[1.993, 1.491, 8.632], [4.124, 2.274, 7.235], [4.396, 9.259, 14.869], [9.264, 4.665, 5.711], [8.644, 8.548, 9.529], [5.684, 2.677, 5.204], [5.055, 10.008, 9.243], [3.642, 4.385, 10.842], [8.582, 0.355, 10.308], [8.797, 4.752, 7.266], [6.734, 4.322, 11.647], [0.747, 5.803, 9.52], [2.145, 7.383, 7.695], [10.11, 0.345, 8.388], [6.366, 5.292, 10.424], [10.026, 9.406, 12.013], [3.424, 3.521, 9.508], [0.971, 0.713, 7.625], [4.201, 2.12, 5.629], [4.209, 0.537, 5.267], [8.827, 8.846, 5.72], [3.897, 0.565, 12.263], [8.814, 10.053, 8.89], [0.707, 1.694, 6.342], [6.186, 9.282, 5.7], [2.077, 8.446, 6.463], [9.853, 7.606, 6.03], [4.667, 9.713, 6.088], [3.51, 9.593, 11.676], [4.916, 6.542, 14.384], [4.764, 5.509, 10.549], [6.635, 4.692, 8.925], [0.854, 7.152, 8.66], [0.818, 5.496, 11.147], [7.365, 2.613, 7.334], [2.625, 2.21, 13.969], [4.688, 10.034, 7.677], [1.956, 9.278, 12.026], [0.531, 6.959, 11.893], [0.851, 8.402, 9.758], [3.712, 9.6, 10.094], [10.065, 7.369, 7.657], [2.804, 2.816, 5.056], [7.881, 3.848, 8.252], [6.012, 8.702, 9.511], [8.612, 10.132, 11.794], [1.689, 9.894, 7.067], [1.978, 3.761, 7.333], [2.408, 5.199, 11.427], [7.199, 6.646, 10.64], [3.549, 8.567, 5.787], [7.71, 10.076, 7.724], [4.093, 7.901, 13.996], [3.878, 2.029, 12.982], [2.926, 2.761, 8.202], [8.186, 3.61, 5.038], [1.425, 3.113, 5.948], [5.686, 0.85, 9.805], [7.265, 8.197, 10.344], [7.418, 9.002, 11.792], [8.54, 8.908, 16.508], [8.131, 0.839, 12.731], [4.374, 8.433, 12.44], [0.712, 8.471, 11.37], [9.304, 6.249, 5.294], [7.235, 2.443, 5.712], [7.643, 9.903, 6.113], [7.726, 0.898, 5.422], [8.604, 3.15, 9.481], [4.12, 3.277, 11.958], [0.268, 4.088, 5.377], [0.856, 7.983, 5.479], [9.244, 4.172, 23.908], [10.314, 7.628, 20.326], [2.7, 2.42, 23.532], [4.753, 6.205, 18.016], [9.242, 0.673, 23.904], [1.228, 9.421, 22.147], [10.615, 7.67, 22.433], [0.955, 4.538, 16.275], [7.86, 7.844, 19.698], [1.226, 2.422, 22.145], [6.368, 7.536, 18.361], [10.803, 9.48, 18.57], [2.614, 7.89, 19.711], [3.951, 9.428, 21.949], [5.32, 9.383, 18.369], [2.701, 9.421, 23.534], [2.701, 5.919, 23.528], [7.951, 5.92, 23.536], [2.687, 0.416, 19.574], [3.782, 2.25, 19.839], [5.367, 7.672, 22.43], [3.976, 9.394, 19.866], [3.995, 7.672, 23.9], [9.136, 9.513, 19.81], [8.737, 5.821, 19.921], [4.598, 4.18, 20.038], [7.948, 2.42, 23.533], [2.113, 7.806, 16.985], [8.792, 2.5, 19.866], [11.237, 4.145, 18.233], [1.552, 0.671, 23.96], [6.922, 4.459, 16.264], [3.995, 4.17, 23.898], [10.614, 0.671, 22.433], [1.029, 0.903, 18.49], [6.804, 7.674, 23.961], [6.477, 2.419, 22.142], [5.14, 7.593, 20.282], [10.374, 0.78, 20.308], [1.79, 0.55, 16.655], [6.49, 0.724, 18.327], [3.953, 5.922, 21.944], [4.358, 3.929, 16.396], [6.479, 5.922, 22.146], [5.362, 0.67, 22.433], [1.554, 4.173, 23.958], [7.822, 4.135, 20.439], [9.202, 9.421, 21.949], [7.95, 9.421, 23.532], [10.613, 4.171, 22.433], [9.245, 7.671, 23.906], [5.941, 4.109, 17.816], [1.554, 7.668, 23.959], [3.754, 6.081, 19.783], [0.905, 7.492, 18.529], [7.844, 0.612, 19.96], [9.95, 8.064, 16.579], [2.17, 2.745, 18.722], [10.356, 4.162, 20.222], [9.201, 5.921, 21.95], [1.229, 5.92, 22.139], [6.803, 4.17, 23.957], [5.135, 0.678, 20.311], [10.108, 2.397, 18.183], [5.366, 4.17, 22.428], [6.801, 0.67, 23.959], [3.948, 2.416, 21.945], [3.994, 0.672, 23.908], [4.862, 2.112, 18.21], [9.199, 2.424, 21.948], [2.128, 5.594, 18.696], [6.481, 9.422, 22.14], [1.285, 9.127, 15.392], [10.531, 3.336, 13.789], [8.557, 9.728, 15.138], [10.49, 4.322, 11.746], [5.259, 2.03, 13.901], [3.056, 5.83, 16.093], [6.295, 4.452, 14.057], [7.149, 2.204, 10.864], [8.218, 9.847, 17.837], [7.18, 5.683, 18.556], [10.015, 5.879, 18.295], [6.09, 0.76, 16.352], [7.324, 7.795, 16.582], [8.91, 5.726, 16.063], [8.488, 4.43, 14.14], [7.313, 2.6, 18.38], [2.533, 7.485, 14.305], [6.46, -0.147, 14.336], [3.859, 1.706, 16.047]]}, "notes_on_the_results": {"known_limit": "Where our DFT code holds a lanthanide's 4f shell in the core, it uses pslibrary's PAW files with an added f projector. That projector was set by agreement with VASP, so a repeat in VASP isn't wholly independent. "}, "run_times": ["melt and quench of 2 cells with the learned potential PET-MAD, 64 runs (163 atoms): 2,326 to 5,967 s each on 4 vCPUs (AMD EPYC, Intel Xeon).", "r²SCAN relaxation in our DFT code, 128 runs (163 atoms): 181 to 1,067 s each on 16 vCPUs (AMD EPYC, Intel Xeon).", "HSE06 single point in our DFT code, 4 runs (163 atoms): 485 to 1,467 s each on 16 vCPUs (AMD EPYC, Intel Xeon)."]}